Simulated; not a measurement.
{"formula": "KAlTe2", "space_group": "I4/mcm", "property": "surface energy and band edges", "of": {"face": "(1 0 1)", "termination": "Te, with KAl at 0.46 Å beneath it as cut"}, "method": {"name": "r²SCAN+rVV10 on a slab, with HSE06 for the band edges that are marked so", "program": "dft", "known_error": "In our tests on ten faces, ionisation energies were on average 0.4 eV off in HSE06 and 0.8 in r²SCAN, and up to 1.1 and 1.7 too low (MgO), and seven faces' affinities 0.3 and 0.4 eV off on average, and up to 0.9 and 1.2; the surface energy is untested."}, "notes": ["The slab is bare and stoichiometric. A learned potential (PET-OMat) chose its cut and starting positions, from which r²SCAN+rVV10 relaxed it, with its middle held. A reconstruction may have been missed.", "The remaining notes are on the crystal's structure and ground state.", "The gap in r²SCAN+rVV10 is typically 20 to 30% too narrow, by our tests.", "With spin–orbit coupling a gap in r²SCAN+rVV10 is usually too narrow, so it needn't be nearer the real one than the gap without."], "values": {"surface_energy_J_per_m2": 0.47, "ionisation_energy_eV": 5.08, "electron_affinity_eV": 2.98, "ionisation_energy_hse06_eV": 5.31, "electron_affinity_hse06_eV": 2.87, "gap_at_face_eV": 2.1, "tensile_surface_stress_averaged_over_directions_N_per_m": 0.1, "outer_atoms_move_out_from_slab_middle_A": {"Te": 0.25}}, "structure": {"cell": {"a": 8.559, "c": 6.927}, "sites": [["K", "4a", 0, 0, 0.25], ["Al", "4b", 0, 0.5, 0.25], ["Te", "8h", 0.1654, 0.6654, 0]], "relaxed_in": "r²SCAN+rVV10", "starting_structure": "a calculated one from the Materials Project", "slab": {"atoms": 32, "thickness_A": 21.5, "surface_cell": {"a": 6.97, "b": 6.97, "gamma": 75.7}}}, "ground_state": {"method": "r²SCAN+rVV10", "program": "dft", "energy_above_hull_meV_per_atom": 0, "magnetic_order": "none"}, "notes_on_the_results": {"notes": ["The cut breaks 8.5 K–Te (3.63 Å) and 4.2 Al–Te (2.65 Å) bonds per nm², besides 2.1 K–K (3.46 Å) contacts, for the two new faces together.", "The values leave out spin–orbit coupling, which takes the crystal's gap from 2.10 to 1.94 eV, and can move both band edges."]}, "run_times": {"this_property": ["The learned potential PET-OMat, first guess at the structure, which DFT may not use (8 atoms): 10 s on 4 vCPUs (AMD EPYC).", "The learned potential PET-OMat, screening and relaxations of candidate slabs, 3 runs (at most 128 atoms): from 35 s (1 face) to 3.4 min (13 faces) on 16 vCPUs (AMD EPYC), summing to 5.2 min.", "r²SCAN+rVV10 relaxation in a fixed cell (24 atoms, 9 k-points, cell with vacuum, 5 steps): 10 s on 16 vCPUs (AMD EPYC).", "r²SCAN+rVV10 relaxation in a fixed cell (32 atoms, 9 k-points, cell with vacuum, 2 steps): 32 s on 4 vCPUs (AMD EPYC 9R45).", "r²SCAN+rVV10 relaxation in a fixed cell (24 atoms, 6 k-points, cell with vacuum, 4 steps): 3 s on one H100 GPU.", "r²SCAN+rVV10 single point, 6 runs: from 9 s (8 atoms, 54 k-points) to 38 s (24 atoms, 9 k-points, cell with vacuum) on 4 vCPUs, summing to 2.4 min.", "r²SCAN+rVV10 single point with band energies, 3 runs (9 k-points, cell with vacuum): from 32 s to 41 s (both of those: 32 atoms, bands at 20 k-points) on 16 vCPUs (AMD EPYC), summing to 1.8 min.", "HSE06 single point with band energies (8 atoms, 45 k-points, bands at 4 k-points): 12 s on 16 vCPUs (AMD EPYC).", "r²SCAN+rVV10 single point with band energies, 2 runs (8 atoms, bands at 1 k-point): 7 s (45 k-points) and 7 s (3×3×3 k-mesh) on 4 vCPUs (Intel Xeon).", "HSE06 single point, 3 runs (24 atoms, 4 k-points, cell with vacuum): 24 to 28 s each on 16 vCPUs (AMD EPYC), summing to 77 s.", "r²SCAN+rVV10 relaxation in a fixed cell, 3 runs (cell with vacuum): from 18 s (40 atoms, 6 k-points, 4 steps) to 22 s (24 atoms, 9 k-points, 5 steps) on 16 vCPUs (AMD EPYC), summing to 59 s.", "r²SCAN+rVV10 single point, 3 runs (9 k-points, cell with vacuum): from 13 s (24 atoms) to 17 s (32 atoms) on 16 vCPUs (AMD EPYC), summing to 44 s.", "r²SCAN+rVV10 single point, 3 runs: from 8 s (8 atoms, 45 k-points) to 20 s (24 atoms, 4 k-points, cell with vacuum) on 4 vCPUs (AMD EPYC), summing to 46 s.", "Together these used 3.0 vCPU-hours and 3 s of an H100.", "These runs were for 3 cuts of its faces together."]}}